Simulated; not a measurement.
{"formula": "TiSi", "space_group": "Pnma", "property": "relaxed structure and ground state", "method": {"name": "HSEsol", "program": "dft", "in_general": "The crystal is relaxed with density functional theory in a plane-wave PAW code, using HSEsol, a hybrid of PBEsol with a quarter of exact exchange at short range, with spin. DFT starts from a learned potential's guess (PET-MAD or PET-OMat) where that lies near the starting structure, and from the starting structure too where the guess goes far. A few collinear magnetic orders are tried wherever a moment survives, and the relaxation keeps the starting symmetry unless such an order lowers it. All this is at 0 K, for perfectly ordered crystals, without zero-point energy, spin–orbit coupling, a Hubbard U or long-range dispersion forces. Here r²SCAN relaxes each crystal first and searches its magnetic orders. HSEsol then relaxes it again on a coarser k-mesh, and its energy is corrected to the usual mesh by the change that r²SCAN shows between the two. In HSE06, where we tested it, that leaves an error of about 2 meV per atom in an insulator, and up to 20 in a metal. Where both functionals give a crystal no moments and a gap of over 0.15 eV, and r²SCAN shows that the coarser mesh displaces its structure, that is corrected in the same way.", "caveats": ["HSEsol keeps HSE06's screening length, which HSE06's authors chose partly by its agreement with 13 solids' measured band gaps."]}, "notes": ["HSEsol began from r²SCAN's result, and ran on a coarser k-mesh. Its energy is corrected to the usual mesh by the change that r²SCAN shows between the two, which in a metal leaves it uncertain by 5 to 20 meV per atom."], "structure": {"cell": {"a": 6.411, "b": 3.605, "c": 4.94}, "sites": [["Ti", "4c", 0.1762, 0.25, 0.1294], ["Si", "4c", 0.044, 0.25, 0.6465]], "relaxed_in": "HSEsol", "starting_structure": "a calculated one from the Materials Project", "before_relaxation": {"space_group": "Pnma", "cell": {"a": 6.512, "b": 3.632, "c": 4.993}, "sites": [["Ti", "4c", 0.1757, 0.25, 0.1282], ["Si", "4c", 0.0439, 0.25, 0.6446]]}}, "values": {"volume_Å3_per_atom": 14.27, "density_g_per_cm3": 4.42, "formation_energy_eV_per_atom": -0.871, "band_gap_eV": 0.0, "magnetic_order": "none"}, "notes_on_the_results": {"notes": ["Relaxed TiSi: space group Pnma, 8 atoms in the primitive cell, 14.27 Å³ per atom, 4.42 g/cm³", "Neighbours: Ti has 7 Si at 2.53 to 2.72 Å and 8 Ti (2 at 3.16, 4 at 3.20 and 2 at 3.42 Å). Si has 2 Si at 2.38 Å and 7 Ti at 2.53 to 2.72 Å.", "Formation energy: −0.871 eV per atom, from ω-Ti (space group P6/mmm, ferrimagnetic in the lowest state that our search found in HSEsol, unlike the real metal; HSEsol puts this form 27 meV per atom lower than hcp Ti) and Si (space group Fd-3m).", "Magnetism: no moments. No lower state with moments came from a search in r²SCAN, or from a start with high spins in HSEsol.", "r²SCAN had relaxed the crystal to 14.74 Å³ per atom.", "Band gap (HSEsol): none, so it is a metal."]}, "run_times": {"this_calculation": ["r²SCAN single point, 7 runs (8 atoms): from 7 s (108 k-points) to 16 s (768 k-points) on 4 vCPUs (Intel Xeon), summing to 73 s.", "r²SCAN relaxation, 2 runs (8 atoms): 14 s (320 k-points, 6 steps) and 27 s (700 k-points, 4 steps) on 4 vCPUs (Intel Xeon 6975P-C).", "HSEsol single point, 3 runs (8 atoms, 108 k-points): from 43 s to 2.1 min (spin-polarised) on 16 vCPUs, summing to 4.3 min.", "HSEsol relaxation (8 atoms, 108 k-points, 5 steps): 2.2 min on 16 vCPUs (AMD EPYC).", "Together these used 1.9 vCPU-hours."]}}